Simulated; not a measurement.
{"formula": "PbTi2O6", "space_group": "C2/m", "property": "point defect", "of": {"defect": "N on O's site", "site": ["O", "4i", 0.3484, 0, 0.8946]}, "method": {"name": "HSE06 supercell at one k-point, with the atoms held where r²SCAN left them after a search in PBEsol, and corrected for its size", "program": "VASP 6.6.1, with our DFT code for the band gap and the permittivities, and pydefect 0.10.1 for the correction"}, "notes": ["The remaining notes are on the crystal's structure and ground state.", "The gap in r²SCAN is typically 20 to 30% too narrow, by our tests."], "caution": "Some of these results are doubtful; see the notes after them.", "values": {"host_band_gap_eV": 2.22, "stable_charges": null, "transition_levels": [{"charges": "+3/+2", "above_valence_band_eV": 1.21, "below_conduction_band_eV": 1.02}, {"charges": "+2/+1", "above_valence_band_eV": null, "below_conduction_band_eV": null}, {"charges": "+1/0", "above_valence_band_eV": null, "below_conduction_band_eV": null}]}, "structure": {"cell": {"a": 9.827, "b": 3.657, "c": 6.711, "beta": 115.84}, "sites": [["Pb", "2a", 0, 0, 0], ["Ti", "4i", 0.177, 0, 0.6155], ["O", "4i", 0.0156, 0, 0.6932], ["O", "4i", 0.2899, 0, 0.4145], ["O", "4i", 0.3484, 0, 0.8946]], "relaxed_in": "r²SCAN", "starting_structure": "a calculated one, made by putting other elements into a structure from the Materials Project or the Crystallography Open Database and relaxing it with the learned potential PET-OMat"}, "ground_state": {"method": "r²SCAN", "program": "our DFT code", "energy_above_hull_meV_per_atom": 17, "magnetic_order": "none"}, "notes_on_the_results": {"notes": ["Charges from +3 to −1 were calculated, in a supercell of 72 atoms whose images lie 9.8 Å apart. There, at one mean-value k-point, away from Γ, VASP relaxed 20 defect structures with PBEsol, and then, with r²SCAN, the best at each charge that the defect held. A relaxation stops, often at its first step in the second functional, once it is predicted to gain under 4 meV more in the first or 8 meV in the second, and that gain is counted. One that runs out of steps may have up to 50 meV left. The size correction (after Kumagai and Oba) uses a static permittivity of 19 to 50 by axis. Of three sites it is on the one that is lowest at a charge of −1, by 0.20 and 0.56 eV in PBEsol. Its other charges were started only there, and on another site its levels may differ.", "VASP then ran HSE06 on five of the defect's structures and on the perfect cell, with the atoms held. Those are the states that were stable in r²SCAN or might become so, and the hybrid hasn't tested any other charge. The valence-band top is the perfect cell's highest level, moved by r²SCAN's step from its k-point to the true top, and the gap of 2.2 eV is HSE06's by our DFT code. These values leave out spin–orbit coupling, which widens the ground state's gap by 0.02 eV.", "As the Fermi level rises through the gap, the defect's charge seems to go from +3 to +2, then +1, then 0. (+3/+2) lies 1.21 eV above the valence-band top and 1.02 eV below the conduction-band bottom. (+2/+1) isn't settled: at a charge of +1, a further electron may well be held like the one before it, but this method can't show by how much. (+1/0) isn't settled: at a charge of +1, a further electron may well be held like the one before it, but this method can't show by how much. It isn't known whether the defect can turn negative.", "Counting from the valence-band top, the study from r²SCAN's energies, in the same gap, has (+3/+2) at 1.14 eV; (+2/−1) unsettled at 2.08 eV.", "At a charge of +2, with one unpaired electron and 68% of the atoms' spin on one N, it has 1 O at 1.34 Å, 1 Ti at 2.06 Å and 1 Pb at 2.25 Å, where O had 1 Ti at 1.90 Å and 2 Pb at 2.27 Å (of which 1 Pb is now 3.70 Å away), and lies 1.1 Å off the site. At a charge of +3, it has 1 O at 1.25 Å and 1 Pb at 2.38 Å, where O had 1 Ti at 1.90 Å and 2 Pb at 2.27 Å (of which 1 Pb is now 3.76 Å away and 1 Ti is now 2.12 Å away), and lies 1.2 Å off the site.", "At a charge of +3, HSE06 leaves a force of 1.8 eV/Å, net of any in the perfect cell, on an atom, so that state might gain up to some tenths of an eV by relaxing.", "These further numbers aren't settled. By HSE06's own states, at +3, +2, +1, 0 and −1, the metastable (+1/0) lies 0.18 eV below the conduction-band bottom, and (+2/+1) lies 0.55 eV inside the conduction band.", "No charge more positive than +3 was calculated, though it may reach one, so a level may be missing. Only the nearest neighbours are listed, so longer bonds may be left out."], "on_the_method": {"known_error": "Only two deep acceptors' levels were checked, which were 0.06 and 0.13 eV deeper than measured."}}, "run_times": {"this_property": ["Our DFT code, r²SCAN single point (9 atoms, 100 k-points): 9 s on 4 vCPUs (Intel Xeon Platinum 8488C).", "Our DFT code, HSE06 single point with band energies (9 atoms, 144 k-points, bands at 1 k-point): 53 s on 16 vCPUs (AMD EPYC).", "Our DFT code, r²SCAN single point with band energies (9 atoms, 225 k-points, bands at 4 k-points): 12 s on 4 vCPUs (AMD EPYC).", "Our DFT code, r²SCAN DFPT Γ-point phonons, permittivity and Born charges with their ground state (9 atoms, 144 k-points, further k-points of its own for the field's response): 31 s on 16 vCPUs (AMD EPYC).", "pydefect, finite-size charge corrections, 25 runs: 2 to 4 s each on 4 vCPUs, summing to 58 s.", "Its runs, timed or not, include those on the perfect crystal, and the semilocal search for the defect's structures."]}}